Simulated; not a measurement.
{"step": "MoOF4* → MoOF3* + F*", "face": "Mo(110)", "about": "Part of a network of reactions for the thermal atomic layer deposition of Mo on itself. The slab was cut from the crystal at rev-vdW-DF2's lattice (a = 3.149 Å), and is 6.7 Å thick, with its lowest 50% of atoms held. In rev-vdW-DF2's tests of this slab with Cl, CO and an adatom, a finer k-mesh than the energies' moved an energy of adsorption by up to 0.03 eV (1.5%), a wider cell (where the site was the same) by 0.02 eV (0.8%), and more held layers by 0.02 eV (0.9%), where the percentages are of those energies' mean size. ", "method": "Plane-wave PAW DFT in our DFT code. rev-vdW-DF2 made the structures and vibrations, from starts that learned potentials proposed, and r²SCAN+rVV10, optB88-vdW and RPBE are single points on those structures. optB88-vdW is close kin to rev-vdW-DF2, so their agreement shows little, and RPBE has no dispersion, so it binds large fragments too weakly. A star marks what is adsorbed. Each fragment is alone in its cell on a clean face, where a film that grows is crowded and rough. Energies are electronic, with no zero-point energy unless they say so. The slab is Mo64, with its lowest 32 atoms held, in a cell of 1.12 nm² by 22.5 Å, with a dipole correction. Its k-mesh is 2×2 shifted for structures and 3×3 for energies, which are extrapolated from a Gaussian smearing of 0.2 eV. Each energy had a search for lower electronic states. rev-vdW-DF2's also tested for a magnet, and the other methods have spin only where it found one. Wavenumbers are with the slab held still, so by the reduced mass the stretch of a bond to one of its atoms is too low, by up to about half where that atom is much the lighter. Reactants and products are each at their lowest found, and apart, from runs that aren't among those timed here. For a metal complex that any cycle doses, a whole silane, H2, O2, O3 and N2O, that is only among the forms in which it lands from the gas. Free molecules and solids were relaxed in rev-vdW-DF2 too, in cells and meshes of their own, and each method has one cutoff for them and the slab. Atoms count as bonded within 1.22 times the sum of their covalent radii plus 0.1 Å, and hollows of different stacking aren't told apart.", "search": "The learned potential PET-MAD began 18 scans and 40 guesses with the bonds half made, and refined the lowest, which it also tried at 24 other places. Another learned potential climbed from 32 copies of the lowest tops. DFT tried 4 of the lowest paths, and a lower one may exist. Moves between sites and conformers are taken to be faster than the step. One calculator jumped between all these structures, which is the likely cause of any warning on its trajectory's energy.", "known_errors": ["Against 15 barriers of small molecules on Ru, Rh, Ir and NiAl, derived from measurements (three are those of functionals that match molecular beams, one of them RPBE), the mean absolute error was 0.41 eV (46% of the mean size) in rev-vdW-DF2, 0.50 (55%) in r²SCAN+rVV10, 0.35 (39%) in optB88-vdW and 0.16 (18%) in RPBE. On average rev-vdW-DF2 put the 7 from the gas 0.56 eV (77%) too low, the 5 splittings on the surface 0.29 eV (31%) too low and the 3 recombinations 0.28 eV (22%) too high. In rev-vdW-DF2, 29 differences between them of over 0.2 eV (0.87 on average) were 58% off, and 86% had the right sign. So rev-vdW-DF2 missed our pass mark (0.2 eV and 25%, with differences under 50% off and 85% right in sign). RPBE met it. Trends between faces are barely tested. No measured case had a halogen, a precursor or a large ligand, or was on Mo or a silicide.", "In all 26 whole reactions that were checked against tabulated enthalpies (of metal halides, carbonyls and RuO₄), all four methods put the way from the gaseous precursor to the film too far uphill, by a mean 1.6 to 1.9 eV a molecule (47% to 57% of the mean size). Their spread doesn't show this error, and how it's shared among the steps is unknown.", "A random 162 steps were searched again on PET-MAD alone, about three times as hard and from another seed. In rev-vdW-DF2 its top was over 0.1 eV lower (about 14% of a typical barrier) in 24, and that much higher in 11. Only 10 of the lower ones were converged saddles that lead to the products, and those were at most 0.5 eV lower.", "As a test of the program alone, VASP made r²SCAN+rVV10 single points on the same structures for 1099 steps of smaller fragments without spin. Its barriers differed from our DFT code's by a mean 0.004 eV (0.6% of their mean size), and by at most 0.03."], "outcome": "The top is a saddle that was converged on DFT's forces, with a negative curvature along its mode. DFT relaxations from its two sides gave the structures before and after it. Those could stop at 0.05 eV/Å, so either may be a shelf and no true minimum.", "top_above_the_reactants_eV": {"rev-vdW-DF2": 0.18, "r²SCAN+rVV10": 0.09, "optB88-vdW": 0.17, "RPBE": 0.37, "range": "0.28 eV, 138% of their mean size (0.09 eV without RPBE)"}, "top_above_the_free_molecule_eV": {"rev-vdW-DF2": -3.43, "r²SCAN+rVV10": -4.1, "optB88-vdW": -3.53, "RPBE": -1.64, "range": "2.46 eV, 77% of their mean size (0.67 eV without RPBE)", "signs": "agree"}, "reaction_energy_eV": {"rev-vdW-DF2": -0.59, "r²SCAN+rVV10": -0.57, "optB88-vdW": -0.61, "RPBE": -0.79, "range": "0.22 eV, 34% of their mean size (0.04 eV without RPBE)", "signs": "agree"}, "rates": {"about": "By transition-state theory, at kT/h over the highest in free energy of the top and the two sides, with no tunnelling, diffusion or count of equivalent paths. Where two fragments meet, a constant is per site, and is to be multiplied by both coverages. The adsorbate's atoms vibrate harmonically on a rigid slab, with imaginary modes and those under 50 cm⁻¹ raised to that, which understates the entropy of what is loosely bound.", "°C": [200, 300, 400], "forward": {"rev-vdW-DF2_zero_point_change_to_the_top_eV": -0.02, "rev-vdW-DF2_prefactor_over_the_top_at_300_°C_per_s": "2.1e+12", "log10_rate_constant_per_s": {"rev-vdW-DF2": [10.6, 10.9, 11.2], "r²SCAN+rVV10": [11.5, 11.7, 11.8], "optB88-vdW": [10.7, 11.0, 11.2], "RPBE": [8.5, 9.2, 9.7], "range": [3.0, 2.5, 2.1], "range_without_RPBE": [0.9, 0.8, 0.6]}}, "backward": {"rev-vdW-DF2_zero_point_change_to_the_top_eV": -0.01, "rev-vdW-DF2_prefactor_over_the_top_at_300_°C_per_s": "7.2e+11", "log10_rate_constant_per_s": {"rev-vdW-DF2": [3.8, 5.2, 6.2], "r²SCAN+rVV10": [4.9, 6.1, 7.0], "optB88-vdW": [3.6, 5.1, 6.1], "RPBE": [-0.5, 1.7, 3.2], "range": [5.4, 4.4, 3.8], "range_without_RPBE": [1.3, 1.0, 0.9]}}, "from_the_gas": {"about": "Of an ideal gas that is trapped at every collision, and then either leaves or takes this step, on 15 sites a nm².", "collisions_per_site_and_s_at_10_Pa": [5900.0, 5400.0, 4900.0], "log10_chance_per_collision": {"rev-vdW-DF2": [0.0, 0.0, 0.0], "r²SCAN+rVV10": [0.0, 0.0, 0.0], "optB88-vdW": [0.0, 0.0, 0.0], "RPBE": [0.0, 0.0, 0.0], "range": [0.0, 0.0, 0.0], "range_without_RPBE": [0.0, 0.0, 0.0]}}}, "in_rev-vdW-DF2": {"apart": {"MoOF4*": "Mo to 4 Mo; F to 1 Mo (×3); O to 3 Mo", "MoOF3*": "Mo to 4 Mo; F to 1 Mo (×2); O to 1 Mo", "F*": "F to 3 Mo"}, "along_the_path": {"before": {"eV_against_the_top_on_the_structures_mesh": -0.09, "parting_Mo1–F2_Å": 2.04, "bonded": "Mo to 4 Mo; F to 1 Mo (×4); O to 3 Mo"}, "top": {"eV_against_the_top_on_the_structures_mesh": 0.0, "parting_Mo1–F2_Å": 2.42, "bonded": "Mo to 4 Mo; F to 2 Mo; F to 1 Mo (×3); O to 3 Mo"}, "after": {"eV_against_the_top_on_the_structures_mesh": -0.47, "parting_Mo1–F2_Å": 3.6, "bonded": "Mo to 4 Mo; F to 3 Mo; F to 1 Mo (×3); O to 3 Mo"}}, "at_the_top": {"bonds_to_the_slab_Å": {"Mo1–Mo(s)": [2.54, 2.72, 2.75, 3.04], "F2–Mo(s)": [2.19, 2.31], "F3–Mo(s)": [2.15], "F4–Mo(s)": [2.18], "F5–Mo(s)": [2.24], "O6–Mo(s)": [2.08, 2.08, 2.21]}, "own_bonds_Å": {"Mo1–F2": 2.42, "Mo1–F3": 2.03, "Mo1–F4": 2.03, "Mo1–F5": 2.04, "Mo1–O6": 2.1}, "bader_charge_e": -2.38, "bader_charges_e": {"Mo1": 1.41, "F2": -0.71, "F3": -0.66, "F4": -0.67, "F5": -0.67, "O6": -1.08}, "work_function_eV": {"clean": 4.84, "with_it": 4.9}, "d_band_centre_of_the_bonded_atoms_when_clean_eV": -0.21, "largest_move_of_a_slab_atom_Å": 0.2, "wavenumbers_cm-1": "146i 89 119 156 175 193 221 227 274 284 304 339 352 405 440 460 466 505", "structure_Å": "Mo1 0.00 0.00 2.00; F2 0.32 2.40 1.83; F3 -1.29 -1.54 2.25; F4 -1.75 1.00 2.23; F5 1.20 -1.60 2.40; O6 1.94 0.45 1.36; Mo(s) -1.24 -1.50 0.11; Mo(s) -2.07 1.15 0.09; Mo(s) 1.54 -1.38 0.19; Mo(s) 0.69 1.33 -0.05; Mo(s) -0.30 3.76 0.07; Mo(s) 3.44 1.14 0.08"}}, "doubts": ["Some of these results are doubtful; see the notes after them."], "notes_on_the_results": {"doubts": ["On PET-MAD the molecule broke as it landed in 55 of 112 tries, so it probably also has a faster way to split than this one."]}, "run_times": ["a search for a fragment's poses with the learned potential PET-MAD (70 atoms): 1,180 s on 16 vCPUs (AMD EPYC).", "a search for a step's saddles with the learned potential PET-MAD (70 atoms): 605 s on 16 vCPUs (AMD EPYC).", "rev-vdW-DF2 search for a saddle and its ends in our DFT code, with the learned potential PET-MAD choosing the steps, 2 runs (70 atoms): 546 to 1,860 s each on 16 vCPUs (AMD EPYC).", "rev-vdW-DF2 relaxation of a slab in our DFT code (64 atoms): 29 s on 16 vCPUs (AMD EPYC).", "rev-vdW-DF2 single point on a slab in our DFT code, with a search for lower electronic states, 3 runs (64 to 70 atoms): 19 to 451 s each on 16 vCPUs (AMD EPYC).", "r²SCAN+rVV10 single point on a slab in our DFT code, with a search for lower electronic states, 2 runs (64 to 70 atoms): 123 to 225 s each on 16 vCPUs (AMD EPYC).", "optB88-vdW single point on a slab in our DFT code, with a search for lower electronic states, 2 runs (64 to 70 atoms): 37 to 61 s each on 16 vCPUs (AMD EPYC).", "RPBE single point on a slab in our DFT code, with a search for lower electronic states, 2 runs (64 to 70 atoms): 32 to 56 s each on 16 vCPUs (AMD EPYC).", "searches for saddles and their ends with a learned potential, and not DFT (70 atoms): 16 s on one shared H100.", "rev-vdW-DF2 force constants of an adsorbate by finite differences in our DFT code (70 atoms): 448 s on 16 vCPUs (AMD EPYC)."]}